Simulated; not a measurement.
{"material": "amorphous Y₀.₆Zr₀.₄O₁.₇ on Si", "family": "amorphous insulators on silicon, germanium and other cubic channels", "design": {"channel": "Si", "host": "Y", "guest": "Zr", "share": 0.4, "nitrogen": 0}, "what": "one periodic stack of amorphous Y₀.₆Zr₀.₄O₁.₇ and Si(001), with two interfaces", "formula": "Y24Zr16O84Si88", "method": "A stack is periodic, with two abrupt interfaces on Si(001), and has no native oxide, interlayer, hydrogen or fixed charge. The insulator has just enough extra anions to take the electrons of the faces' cut bonds. The insulator was melted and quenched between the faces by the learned potential PET-MAD, with every mass set to 25 u, under restraints that keep the channel whole, its back bonds free of anions, the anions apart and the film unpolarised. Then r²SCAN relaxed it for up to about eight steps at one k-point, with the channel's inner planes held, and lined up the two sides by the potentials at their atoms. The insulator's edges are medians over 6 cells of the glass alone, which PET-MAD quenched and r²SCAN relaxed. They are from PBE0 with 1/ε∞ of exact exchange, in one snapshot of PET-MAD's zero-point and 300 K vibrations. The channel's edges are HSE06's at r²SCAN's lattice, with the valence edge raised as spin–orbit coupling raises r²SCAN's. The code is our DFT code, but for the channel's lattice and spin–orbit shift and the glass's ε∞, which are VASP's.", "check_against_measurements": {"summary": "This method failed its check, against internal photoemission from one group on 12 channels and photoemission from seven groups on silicon. Between channels, a change in the insulator's conduction edge over the channel's valence edge was 0.68 eV off (root mean square), where 0.5 was allowed and predicting no change gives 0.70. A change of insulator was 0.69 eV off for electrons, against 0.64, and 0.87 for holes, against 0.92. Without silica, both were about twice as far off as predicting no change. Against internal photoemission, the conduction edges of insulators other than silica lay 0.5 eV too low on silicon, on average, and 0.5 eV too high on germanium. Barriers for holes were 0.7 eV too high on average, and Al₂O₃'s and HfO₂'s on silicon 0.9 to 2.3 eV too high. Nine of the alloy channels weren't compared, SiGe among them. The channel's gap, which the barrier for electrons subtracts, is unchecked, as are the density, the permittivity and the bonds.", "properties": {}}, "caveats": ["The potential feels no long-range field, and it sets where the ions near the interface end up, and so the interface's dipole. Melting eight pairs again in r²SCAN moved their mean barriers by up to 0.7 eV, and the standard errors leave that out.", "A stack has a gap if r²SCAN gives it over 0.3 eV at its one k-point. The others are averaged in, and the mean is unsound if they are the majority.", "By our own rule, a cell is partly crystallised if its cations' strongest Bragg peak is over half a perfect crystal's. Glassy ones have 0.15 to 0.4 of it, and some lie between.", "The hybrid's gaps of these glasses can miss those of real films by about 2 eV either way. Silica's is 9.9 eV against a measured 8.9 (Afanas'ev and Stesmans, 2000)."], "against_photoemission": "This very pair wasn't compared. In the check's Y₂O₃ on Si, the insulator's conduction edge over the channel's valence edge is 0.13 eV below the median of 2 series of measurements (whose values span 0.4 eV), and the barrier for holes is 0.14 eV below the median of 2 series of measurements (whose values span 0.8 eV). This design may miss by another amount.", "this_stack": {"electron_barrier_ev": 1.292, "hole_barrier_ev": 3.424, "r2scan_gap_at_one_k_point_ev": 0.988}, "mean_of_all_stacks": {"electron_barrier_ev": 1.809, "hole_barrier_ev": 2.905, "percent_with_a_gap": 90.0}, "partly_crystallised": false, "strongest_bragg_peak_of_the_cations": 0.369, "mean_atom_of_the_channel_faces": {"bonds_to_insulator_anions": 2.125, "bonds_to_insulator_cations": 0.0, "bonds_along_the_face": 0.0, "share_with_under_four_bonds": 0.0}, "largest_force_left_ev_angstrom": 0.127, "quench_ps": 14.1, "structure_from_learned_potential": {"lattice_angstrom": [[10.88, 0.0, 0.0], [0.0, 10.88, 0.0], [0.0, 0.0, 30.402]], "sites_fractional": [["Si", 0.9675, 0.9959, 0.4497], ["Si", 0.2773, 0.255, 0.4481], ["Si", 0.9794, 0.4768, 0.4455], ["Si", 0.2705, 0.7889, 0.4538], ["Si", 0.4836, 0.9948, 0.4477], ["Si", 0.7622, 0.2792, 0.4444], ["Si", 0.477, 0.4725, 0.4514], ["Si", 0.755, 0.7834, 0.4615], ["Si", 0.1317, 0.3721, 0.4052], ["Si", 0.3777, 0.1253, 0.3994], ["Si", 0.1189, 0.8815, 0.4077], ["Si", 0.3702, 0.6285, 0.4103], ["Si", 0.6195, 0.3842, 0.4015], ["Si", 0.8686, 0.1316, 0.4016], ["Si", 0.6269, 0.8792, 0.4041], ["Si", 0.864, 0.6319, 0.4076], ["Si", 0.0042, 0.2512, 0.3587], ["Si", 0.2453, 0.9993, 0.3586], ["Si", 0.9985, 0.7492, 0.3611], ["Si", 0.2512, 0.504, 0.3605], ["Si", 0.503, 0.2509, 0.3568], ["Si", 0.7478, 0.0007, 0.3575], ["Si", 0.5005, 0.7482, 0.3612], ["Si", 0.7513, 0.5065, 0.3584], ["Si", 0.125, 0.125, 0.3131], ["Si", 0.375, 0.375, 0.3131], ["Si", 0.125, 0.625, 0.3131], ["Si", 0.375, 0.875, 0.3131], ["Si", 0.625, 0.125, 0.3131], ["Si", 0.875, 0.375, 0.3131], ["Si", 0.625, 0.625, 0.3131], ["Si", 0.875, 0.875, 0.3131], ["Si", 0.0, 0.0, 0.2684], ["Si", 0.25, 0.25, 0.2684], ["Si", 0.0, 0.5, 0.2684], ["Si", 0.25, 0.75, 0.2684], ["Si", 0.5, 0.0, 0.2684], ["Si", 0.75, 0.25, 0.2684], ["Si", 0.5, 0.5, 0.2684], ["Si", 0.75, 0.75, 0.2684], ["Si", 0.125, 0.375, 0.2237], ["Si", 0.375, 0.125, 0.2237], ["Si", 0.125, 0.875, 0.2237], ["Si", 0.375, 0.625, 0.2237], ["Si", 0.625, 0.375, 0.2237], ["Si", 0.875, 0.125, 0.2237], ["Si", 0.625, 0.875, 0.2237], ["Si", 0.875, 0.625, 0.2237], ["Si", 0.0, 0.25, 0.1789], ["Si", 0.25, 0.0, 0.1789], ["Si", 0.0, 0.75, 0.1789], ["Si", 0.25, 0.5, 0.1789], ["Si", 0.5, 0.25, 0.1789], ["Si", 0.75, 0.0, 0.1789], ["Si", 0.5, 0.75, 0.1789], ["Si", 0.75, 0.5, 0.1789], ["Si", 0.125, 0.125, 0.1342], ["Si", 0.375, 0.375, 0.1342], ["Si", 0.125, 0.625, 0.1342], ["Si", 0.375, 0.875, 0.1342], ["Si", 0.625, 0.125, 0.1342], ["Si", 0.875, 0.375, 0.1342], ["Si", 0.625, 0.625, 0.1342], ["Si", 0.875, 0.875, 0.1342], ["Si", 0.9975, 0.997, 0.0859], ["Si", 0.2514, 0.2507, 0.0912], ["Si", 0.9987, 0.4989, 0.0906], ["Si", 0.2499, 0.7531, 0.0881], ["Si", 0.5016, 0.9964, 0.0885], ["Si", 0.7552, 0.2471, 0.0887], ["Si", 0.498, 0.497, 0.0888], ["Si", 0.7499, 0.7529, 0.0902], ["Si", 0.1294, 0.3776, 0.048], ["Si", 0.3717, 0.1272, 0.046], ["Si", 0.1265, 0.8733, 0.0395], ["Si", 0.3762, 0.6277, 0.0437], ["Si", 0.625, 0.367, 0.0453], ["Si", 0.8735, 0.1244, 0.0387], ["Si", 0.6416, 0.8847, 0.0446], ["Si", 0.8748, 0.6239, 0.0466], ["Si", 0.0238, 0.2458, 0.0005], ["Si", 0.2293, 0.0331, 0.9987], ["Si", 0.0184, 0.7169, 0.9994], ["Si", 0.232, 0.5159, 0.0011], ["Si", 0.5121, 0.2298, 0.0001], ["Si", 0.7323, 0.0768, 0.9796], ["Si", 0.5278, 0.7401, 0.0056], ["Si", 0.7269, 0.5184, 0.0049], ["O", 0.2025, 0.6063, 0.7824], ["O", 0.7381, 0.9659, 0.943], ["O", 0.5159, 0.8158, 0.6752], ["O", 0.8571, 0.6214, 0.6511], ["Zr", 0.622, 0.3004, 0.7232], ["O", 0.2108, 0.3313, 0.7526], ["Zr", 0.7113, 0.4487, 0.6189], ["Y", 0.8962, 0.898, 0.5447], ["O", 0.1776, 0.2944, 0.8925], ["O", 0.9527, 0.7682, 0.9554], ["O", 0.942, 0.5605, 0.794], ["O", 0.3502, 0.9798, 0.5609], ["O", 0.6042, 0.584, 0.6526], ["O", 0.7664, 0.5416, 0.5648], ["Zr", 0.4046, 0.9826, 0.8272], ["O", 0.7659, 0.2029, 0.9531], ["Y", 0.1604, 0.0121, 0.7728], ["Zr", 0.9389, 0.5887, 0.5438], ["O", 0.0313, 0.5247, 0.5978], ["O", 0.0201, 0.0176, 0.9116], ["O", 0.8233, 0.7033, 0.5052], ["O", 0.5352, 0.6684, 0.7984], ["O", 0.3174, 0.4556, 0.645], ["Y", 0.5023, 0.9543, 0.9227], ["Zr", 0.382, 0.2918, 0.7757], ["O", 0.602, 0.1223, 0.5891], ["O", 0.9719, 0.3094, 0.7854], ["Zr", 0.6227, 0.5893, 0.9129], ["Y", 0.7089, 0.7856, 0.6512], ["Zr", 0.1895, 0.0978, 0.8997], ["O", 0.3677, 0.2393, 0.563], ["O", 0.7556, 0.7366, 0.7276], ["O", 0.2314, 0.1715, 0.4886], ["Y", 0.9005, 0.2188, 0.5294], ["O", 0.7091, 0.832, 0.5806], ["O", 0.0081, 0.4001, 0.6942], ["Zr", 0.2502, 0.8283, 0.5636], ["O", 0.3812, 0.12, 0.8803], ["O", 0.8823, 0.3645, 0.4626], ["Y", 0.668, 0.8167, 0.8205], ["Zr", 0.2174, 0.7565, 0.7354], ["O", 0.4646, 0.4173, 0.7323], ["O", 0.5249, 0.0671, 0.4929], ["O", 0.1104, 0.6008, 0.9802], ["O", 0.2885, 0.0029, 0.95], ["O", 0.2954, 0.8435, 0.7881], ["O", 0.8973, 0.8077, 0.8572], ["O", 0.5903, 0.9905, 0.8571], ["Y", 0.0999, 0.022, 0.6533], ["O", 0.7948, 0.9518, 0.7912], ["O", 0.5664, 0.2521, 0.7874], ["O", 0.4814, 0.2998, 0.9552], ["O", 0.995, 0.0496, 0.4992], ["Zr", 0.7599, 0.1327, 0.6273], ["O", 0.7633, 0.4809, 0.9543], ["Y", 0.2245, 0.4801, 0.7059], ["O", 0.7888, 0.2382, 0.8559], ["Zr", 0.0971, 0.4553, 0.9171], ["Zr", 0.9446, 0.2427, 0.7244], ["O", 0.8415, 0.3152, 0.5925], ["O", 0.443, 0.7464, 0.5709], ["O", 0.7107, 0.3014, 0.6639], ["Zr", 0.817, 0.3333, 0.9118], ["O", 0.9478, 0.169, 0.6565], ["O", 0.8503, 0.0685, 0.5746], ["O", 0.722, 0.4639, 0.744], ["Y", 0.3822, 0.3512, 0.8985], ["O", 0.353, 0.648, 0.7094], ["O", 0.019, 0.0738, 0.7292], ["O", 0.0487, 0.8297, 0.7634], ["O", 0.5449, 0.4987, 0.4985], ["O", 0.6287, 0.8089, 0.4931], ["O", 0.1312, 0.1457, 0.9825], ["O", 0.7731, 0.1999, 0.7452], ["O", 0.9841, 0.3322, 0.9574], ["O", 0.2435, 0.9341, 0.7057], ["O", 0.3347, 0.3903, 0.8273], ["O", 0.1539, 0.5749, 0.8702], ["O", 0.4553, 0.5464, 0.8919], ["Y", 0.537, 0.2732, 0.5287], ["O", 0.4792, 0.7903, 0.9594], ["Y", 0.4034, 0.2794, 0.6312], ["O", 0.5797, 0.0956, 0.9845], ["O", 0.0771, 0.2548, 0.5569], ["Y", 0.6171, 0.6571, 0.5377], ["Y", 0.548, 0.9496, 0.5523], ["O", 0.0302, 0.5222, 0.4933], ["Y", 0.1234, 0.4233, 0.8116], ["O", 0.9727, 0.8568, 0.6602], ["Y", 0.5616, 0.6142, 0.7312], ["Y", 0.0378, 0.7107, 0.8229], ["Y", 0.4092, 0.6553, 0.637], ["Y", 0.4547, 0.9816, 0.7131], ["O", 0.3896, 0.3503, 0.4674], ["O", 0.6209, 0.6229, 0.9875], ["O", 0.2216, 0.7402, 0.6223], ["Zr", 0.0328, 0.6929, 0.6355], ["O", 0.7048, 0.461, 0.8746], ["O", 0.5344, 0.9487, 0.7769], ["O", 0.1236, 0.9707, 0.5808], ["O", 0.8554, 0.8996, 0.4677], ["O", 0.1915, 0.0157, 0.8428], ["O", 0.4887, 0.1822, 0.6949], ["Zr", 0.2192, 0.1349, 0.554], ["Y", 0.0395, 0.3296, 0.6212], ["Y", 0.8697, 0.9178, 0.7283], ["O", 0.0913, 0.6407, 0.6984], ["O", 0.2112, 0.1855, 0.6301], ["Y", 0.8086, 0.411, 0.8132], ["O", 0.341, 0.1062, 0.7751], ["O", 0.67, 0.7431, 0.8889], ["Zr", 0.8927, 0.8924, 0.9133], ["O", 0.5611, 0.3865, 0.5915], ["O", 0.218, 0.7597, 0.5032], ["O", 0.4017, 0.8382, 0.8685], ["O", 0.0076, 0.7478, 0.5687], ["O", 0.2632, 0.4481, 0.9539], ["Y", 0.6963, 0.1117, 0.8116], ["O", 0.38, 0.8904, 0.4629], ["Y", 0.8899, 0.5762, 0.721], ["O", 0.716, 0.2378, 0.4936], ["O", 0.9573, 0.4209, 0.875], ["O", 0.7421, 0.9902, 0.6711], ["Y", 0.3656, 0.6574, 0.837]]}, "structure_after_r2scan": {"lattice_angstrom": [[10.88, 0.0, 0.0], [0.0, 10.88, 0.0], [0.0, 0.0, 30.402]], "sites_fractional": [["Si", 0.9683, 0.9981, 0.4483], ["Si", 0.2756, 0.2592, 0.4465], ["Si", 0.9816, 0.4766, 0.444], ["Si", 0.2717, 0.7921, 0.4523], ["Si", 0.4874, 0.9958, 0.4471], ["Si", 0.763, 0.2809, 0.4437], ["Si", 0.4774, 0.4816, 0.4473], ["Si", 0.7607, 0.7802, 0.458], ["Si", 0.131, 0.3733, 0.4038], ["Si", 0.3785, 0.1265, 0.3999], ["Si", 0.1199, 0.8845, 0.4069], ["Si", 0.3688, 0.6343, 0.4079], ["Si", 0.62, 0.3852, 0.4002], ["Si", 0.8671, 0.1325, 0.4008], ["Si", 0.6296, 0.8791, 0.4044], ["Si", 0.8659, 0.6308, 0.4076], ["Si", 0.0035, 0.2513, 0.3579], ["Si", 0.2472, 0.0007, 0.3582], ["Si", 0.999, 0.7499, 0.3608], ["Si", 0.2518, 0.5042, 0.3594], ["Si", 0.5027, 0.2508, 0.3564], ["Si", 0.7472, 1.0, 0.357], ["Si", 0.5022, 0.7517, 0.3601], ["Si", 0.753, 0.5071, 0.3578], ["Si", 0.125, 0.125, 0.3131], ["Si", 0.375, 0.375, 0.3131], ["Si", 0.125, 0.625, 0.3131], ["Si", 0.375, 0.875, 0.3131], ["Si", 0.625, 0.125, 0.3131], ["Si", 0.875, 0.375, 0.3131], ["Si", 0.625, 0.625, 0.3131], ["Si", 0.875, 0.875, 0.3131], ["Si", 0.0, 0.0, 0.2684], ["Si", 0.25, 0.25, 0.2684], ["Si", 0.0, 0.5, 0.2684], ["Si", 0.25, 0.75, 0.2684], ["Si", 0.5, 0.0, 0.2684], ["Si", 0.75, 0.25, 0.2684], ["Si", 0.5, 0.5, 0.2684], ["Si", 0.75, 0.75, 0.2684], ["Si", 0.125, 0.375, 0.2237], ["Si", 0.375, 0.125, 0.2237], ["Si", 0.125, 0.875, 0.2237], ["Si", 0.375, 0.625, 0.2237], ["Si", 0.625, 0.375, 0.2237], ["Si", 0.875, 0.125, 0.2237], ["Si", 0.625, 0.875, 0.2237], ["Si", 0.875, 0.625, 0.2237], ["Si", 0.0, 0.25, 0.1789], ["Si", 0.25, 0.0, 0.1789], ["Si", 0.0, 0.75, 0.1789], ["Si", 0.25, 0.5, 0.1789], ["Si", 0.5, 0.25, 0.1789], ["Si", 0.75, 0.0, 0.1789], ["Si", 0.5, 0.75, 0.1789], ["Si", 0.75, 0.5, 0.1789], ["Si", 0.125, 0.125, 0.1342], ["Si", 0.375, 0.375, 0.1342], ["Si", 0.125, 0.625, 0.1342], ["Si", 0.375, 0.875, 0.1342], ["Si", 0.625, 0.125, 0.1342], ["Si", 0.875, 0.375, 0.1342], ["Si", 0.625, 0.625, 0.1342], ["Si", 0.875, 0.875, 0.1342], ["Si", 0.998, 0.9957, 0.0856], ["Si", 0.2536, 0.2483, 0.0905], ["Si", 0.0008, 0.4973, 0.0904], ["Si", 0.2505, 0.7515, 0.0882], ["Si", 0.5034, 0.9948, 0.0879], ["Si", 0.7561, 0.2457, 0.0889], ["Si", 0.4992, 0.495, 0.0891], ["Si", 0.7493, 0.7523, 0.0897], ["Si", 0.1314, 0.3752, 0.0472], ["Si", 0.3747, 0.1261, 0.0441], ["Si", 0.1277, 0.8716, 0.0389], ["Si", 0.3762, 0.624, 0.0442], ["Si", 0.6247, 0.3631, 0.0454], ["Si", 0.876, 0.1259, 0.0386], ["Si", 0.6426, 0.8845, 0.0426], ["Si", 0.8773, 0.623, 0.0462], ["Si", 0.0271, 0.2441, 0.9996], ["Si", 0.231, 0.0304, 0.9974], ["Si", 0.0221, 0.7135, 0.9985], ["Si", 0.2355, 0.5118, 0.0009], ["Si", 0.517, 0.2272, 0.9974], ["Si", 0.7402, 0.0768, 0.9797], ["Si", 0.5268, 0.734, 0.0064], ["Si", 0.7292, 0.514, 0.006], ["O", 0.2188, 0.6046, 0.7821], ["O", 0.75, 0.9618, 0.944], ["O", 0.5347, 0.8071, 0.6793], ["O", 0.8712, 0.6221, 0.6497], ["Zr", 0.6283, 0.3049, 0.7233], ["O", 0.2183, 0.3255, 0.7499], ["Zr", 0.7164, 0.4434, 0.6151], ["Y", 0.895, 0.8934, 0.5419], ["O", 0.1826, 0.2901, 0.8912], ["O", 0.9609, 0.7614, 0.9528], ["O", 0.9581, 0.5568, 0.7919], ["O", 0.3577, 0.982, 0.559], ["O", 0.6173, 0.5833, 0.6479], ["O", 0.7768, 0.5353, 0.5617], ["Zr", 0.4161, 0.9841, 0.8292], ["O", 0.7739, 0.1981, 0.9499], ["Y", 0.1705, 0.0017, 0.7738], ["Zr", 0.9477, 0.5884, 0.5426], ["O", 0.0418, 0.521, 0.5961], ["O", 0.0246, 0.0079, 0.907], ["O", 0.8317, 0.7049, 0.5046], ["O", 0.554, 0.6702, 0.7971], ["O", 0.3465, 0.4512, 0.643], ["Y", 0.5381, 0.9275, 0.9226], ["Zr", 0.3898, 0.2825, 0.7736], ["O", 0.5907, 0.1078, 0.6028], ["O", 0.9778, 0.3055, 0.786], ["Zr", 0.6249, 0.5939, 0.9146], ["Y", 0.7234, 0.781, 0.6503], ["Zr", 0.1962, 0.0914, 0.8994], ["O", 0.38, 0.2376, 0.5608], ["O", 0.7709, 0.7325, 0.7259], ["O", 0.2352, 0.1808, 0.489], ["Y", 0.8995, 0.2154, 0.5295], ["O", 0.7141, 0.8251, 0.5794], ["O", 0.0038, 0.3927, 0.6929], ["Zr", 0.2601, 0.8296, 0.5621], ["O", 0.3847, 0.125, 0.8771], ["O", 0.8842, 0.3649, 0.461], ["Y", 0.6808, 0.8191, 0.8218], ["Zr", 0.2279, 0.7502, 0.7343], ["O", 0.4685, 0.4202, 0.7323], ["O", 0.5311, 0.0671, 0.4924], ["O", 0.1156, 0.5982, 0.98], ["O", 0.2886, 0.9982, 0.9487], ["O", 0.315, 0.8402, 0.7851], ["O", 0.894, 0.7937, 0.8552], ["O", 0.6065, 0.9934, 0.8578], ["Y", 0.1125, 0.0193, 0.6536], ["O", 0.8077, 0.9526, 0.7908], ["O", 0.5753, 0.2541, 0.7868], ["O", 0.4933, 0.3016, 0.9526], ["O", 0.9937, 0.0503, 0.4982], ["Zr", 0.7638, 0.1282, 0.6288], ["O", 0.7612, 0.477, 0.9548], ["Y", 0.2581, 0.4746, 0.7044], ["O", 0.7853, 0.2488, 0.8543], ["Zr", 0.1036, 0.4491, 0.9166], ["Zr", 0.9561, 0.2371, 0.7254], ["O", 0.8465, 0.3075, 0.5945], ["O", 0.4528, 0.7513, 0.5699], ["O", 0.6885, 0.2967, 0.6598], ["Zr", 0.8203, 0.3364, 0.9118], ["O", 0.9566, 0.1619, 0.6558], ["O", 0.8288, 0.0638, 0.5706], ["O", 0.7309, 0.465, 0.7421], ["Y", 0.3876, 0.3474, 0.8967], ["O", 0.3673, 0.6481, 0.7074], ["O", 0.0325, 0.0677, 0.729], ["O", 0.061, 0.8216, 0.7636], ["O", 0.5446, 0.5062, 0.4948], ["O", 0.6369, 0.8083, 0.4913], ["O", 0.1315, 0.1419, 0.9803], ["O", 0.7802, 0.1987, 0.741], ["O", 0.9874, 0.3297, 0.956], ["O", 0.2536, 0.928, 0.7048], ["O", 0.3413, 0.3821, 0.825], ["O", 0.1591, 0.568, 0.8686], ["O", 0.4656, 0.5431, 0.8888], ["Y", 0.5288, 0.2919, 0.5194], ["O", 0.4789, 0.7693, 0.9577], ["Y", 0.433, 0.2662, 0.6282], ["O", 0.5866, 0.0948, 0.9817], ["O", 0.0768, 0.2486, 0.5571], ["Y", 0.6279, 0.6609, 0.5367], ["Y", 0.5563, 0.9559, 0.554], ["O", 0.0358, 0.5215, 0.4915], ["Y", 0.1341, 0.4193, 0.8103], ["O", 0.9919, 0.8512, 0.6618], ["Y", 0.5769, 0.6236, 0.7291], ["Y", 0.0474, 0.7047, 0.8239], ["Y", 0.4216, 0.6524, 0.6349], ["Y", 0.4621, 0.9779, 0.716], ["O", 0.3875, 0.3599, 0.4635], ["O", 0.6244, 0.6191, 0.9894], ["O", 0.2339, 0.7362, 0.6197], ["Zr", 0.0472, 0.6889, 0.6342], ["O", 0.7178, 0.4799, 0.874], ["O", 0.5504, 0.9559, 0.7789], ["O", 0.1327, 0.9709, 0.5804], ["O", 0.8614, 0.8971, 0.4648], ["O", 0.2049, 0.9988, 0.8436], ["O", 0.4872, 0.1821, 0.7007], ["Zr", 0.2264, 0.1368, 0.555], ["Y", 0.0456, 0.3257, 0.6211], ["Y", 0.8831, 0.9118, 0.728], ["O", 0.1105, 0.6283, 0.6962], ["O", 0.2236, 0.1834, 0.6275], ["Y", 0.8159, 0.418, 0.8138], ["O", 0.3481, 0.0983, 0.7752], ["O", 0.6689, 0.758, 0.894], ["Zr", 0.8964, 0.8843, 0.9114], ["O", 0.5717, 0.3854, 0.5836], ["O", 0.2214, 0.7616, 0.502], ["O", 0.4223, 0.8328, 0.8663], ["O", 0.011, 0.7484, 0.5688], ["O", 0.2693, 0.4451, 0.9535], ["Y", 0.7057, 0.1127, 0.8101], ["O", 0.382, 0.8923, 0.4613], ["Y", 0.9048, 0.5696, 0.719], ["O", 0.7161, 0.2423, 0.4933], ["O", 0.9624, 0.4191, 0.8746], ["O", 0.76, 0.9821, 0.6706], ["Y", 0.3812, 0.6557, 0.8337]]}, "definitions": "The barrier for holes is the channel's valence edge less the insulator's, and that for electrons is the insulator's conduction edge less the channel's. By our own rule, the glass's valence edge passes over one filled level for every 20 anions, which in oxides usually puts it 0.2 to 0.7 eV under the highest, and with nitrogen can put it further. Its conduction edge passes over up to as many empty levels that are spread over fewer than ten atoms.", "run_times": ["r²SCAN and HSE06 on the channel's crystal in our DFT code (8 atoms): 26 s on 16 vCPUs (Intel Xeon).", "melt, quench and vibrations of the glass with PET-MAD, 6 runs (100 atoms): 1,414 to 1,990 s each on 4 vCPUs (AMD EPYC).", "r²SCAN relaxation of the glass in our DFT code, 6 runs (100 atoms): 198 to 527 s each on 16 vCPUs (AMD EPYC, Intel Xeon).", "levels of the glass in our DFT code, once with HSE06 and twice with dielectric-dependent PBE0, 6 runs (100 atoms): 188 to 588 s each on 16 vCPUs (AMD EPYC, Intel Xeon).", "melt and quench of the insulator on the channel with PET-MAD, 10 runs (212 atoms): 784 to 1,228 s each on 16 vCPUs (AMD EPYC, Intel Xeon).", "r²SCAN relaxation of the stack in our DFT code, 10 runs (212 atoms): 115 to 446 s each on 16 vCPUs (AMD EPYC, Intel Xeon)."]}